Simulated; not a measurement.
{"formula": "Cu3RuS4", "space_group": "I-42m", "property": "optical response and colour of a metal", "method": {"name": "r²SCAN", "program": "dft", "known_error": "In our tests on 21 metals, its reflectance near 633 nm missed the measured one by 4 percentage points in the median, but by 19 to 28 in copper, TiN and AuAl₂, and in an earlier test by 38 in VN."}, "notes": ["The spectrum is that of independent particles, without local fields or spin–orbit coupling. The free electrons' damping isn't calculated, but taken as 0.1 eV. The transitions between bands are smeared by 0.1 eV, and their lifetimes, which would smooth peaks and dips, are left out.", "A reflectance is a flat surface's at normal incidence, and the colour is that of its mirror reflection in daylight. They and ε are means over polarisations. The film is free-standing and has that mean ε, and the sunlight is AM1.5G. The sphere is far smaller than the wavelength, and a value for a range is a mean over photon energy.", "r²SCAN puts the filled d bands of Cu too high, so any transitions from them begin too low, in a true metal by some tenths of an eV.", "The lowest plasmon is taken as the first energy at which ε₁ rises through zero with an ε₂ under 2, or under 5 if that zero is sharp. The strongest peak of energy loss can lie far higher. Over 8 eV ε₁ often grazes zero, so the plasmon can be many eV wide, and another zero could have counted. Its energy hasn't been tested against measurement."], "values": {"unscreened_plasma_energy_of_free_electrons_eV": 2.01, "least_unscreened_plasma_energy_over_polarisations_eV": 1.39, "polarisation_of_plasmon_and_onset": "across c", "lowest_plasmon_eV": 20.19, "interband_onset_eV": null, "reflectance_percent": {"450 nm": 50, "550 nm": 62, "633 nm": 66, "650 nm": 66}, "permittivity_at_633_nm": {"ε1": -11, "ε2": 18}, "interband_ε2": {"0.5 eV": 42, "0.75 eV": 28, "1 eV": 26, "1.25 eV": 24, "1.5 eV": 26, "2 eV": 16, "3 eV": 3.7, "5 eV": 2.2}, "plasmonic_quality_−ε1/ε2_at_633_nm": 0.62, "colour_CIELAB": {"L*": 83, "a*": -1, "b*": 11, "C*": 11}, "sunlight_absorbed_by_an_opaque_piece_percent": 44, "daylight_through_a_10_nm_film_percent": 37, "width_of_hyperbolic_range_eV": 0.0, "absorption_of_a_small_sphere_in_water_um2_per_um3": {"400 to 700 nm": 37, "700 to 1350 nm": 4.7}, "mean_interband_ε2_from_800_to_2500_nm": 27}, "structure": {"cell": {"a": 5.225, "c": 10.31}, "sites": [["Cu", "2a", 0, 0, 0], ["Cu", "4d", 0, 0.5, 0.25], ["Ru", "2b", 0, 0, 0.5], ["S", "8i", 0.2457, 0.2457, 0.3758]], "relaxed_in": "r²SCAN", "starting_structure": "a calculated one from the Open Quantum Materials Database"}, "ground_state": {"method": "r²SCAN", "program": "dft", "energy_above_hull_meV_per_atom": 93, "magnetic_order": "none"}, "notes_on_the_results": {"notes": ["The free electrons' plasma energy is 2.01 eV (2.3 across c and 1.4 along c). The plasmon is given for light polarised across c, where the crystal conducts best. That polarisation's ε₁ first rises through zero at 0.28 eV, but with an ε₂ of 70 that is too damped to count as a plasmon. The lowest zero that is sharp, or has little loss, is the plasmon at 20.19 eV.", "Up to 8 eV, the mean ε₂ of the transitions between bands has local peaks of 30 at 1.6 eV and 8.8 at 6.4 eV. For light polarised across c, the ε₂ of the transitions between bands is already over 1 at 0.3 eV, the lowest energy that is looked at, so no onset is given. But it falls under 1 higher up. Counting only energies below 5 eV, it stays there longest from 4.30 eV, and that stretch ends at 4.74 eV. A clear window, in which it stays under 1 just above the plasmon, is looked for only where the plasmon lies under 5 eV.", "At 633 nm, depending on the polarisation, it reflects 65% across c and 68% along c, a contrast of 3 points.", "Between 0.5 and 5 eV, a small sphere of it in water absorbs with its most prominent peak at 3.08 eV, where its cross-section for each volume is 84 μm² per μm³ and ε is −2.9 + 3.3i for the polarisation that absorbs most. The sphere's plasmon needs ε₁ near −3.5 and a small ε₂.", "From 6.56 eV to 7.83 eV, ε₁ is negative for one polarisation and positive for another, and that is the widest of several such stretches. But to count as hyperbolic it has to be larger in size than ε₂ in both, and no such range is 0.05 eV wide. Within that stretch it comes nearest at 7.60 eV, where ε is −0.45 + 4.0i across c and 0.50 + 4.4i along c."]}, "run_times": {"this_property": ["r²SCAN single point with independent-particle optics (8 atoms, 432 k-points, 96 bands, k·p interpolation between the k-points): 77 s on 4 vCPUs (Intel Xeon)."]}}